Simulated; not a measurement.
{"formula": "Ba3YB9O18", "space_group": "P6_3/m", "property": "effective masses", "method": {"name": "r²SCAN without spin–orbit coupling or phonons, as the bare bands' conductivity masses, averaged over each edge's carriers at 300 K", "program": "The DFT code and BoltzTraP2 26.3.1", "known_error": "We have no test on bands as narrow as its holes', whose masses depend strongly on the functional, and whose real carriers often hop as small polarons, while in our tests the electrons' masses of 12 semiconductors were 8% off HSE06's."}, "notes": ["A carrier's mass is the harmonic mean over directions.", "The distance to the next band is the least at one k-point, among the states within 0.1 eV of the edge.", "Values are capped at 50 mₑ. A heavier mass is only rough, and the interpolation's noise can make it far too light.", "The remaining notes are on the crystal's structure and ground state.", "The gap in r²SCAN is typically 20 to 30% too narrow, by our tests."], "values": {"electron_mass_mₑ": 0.56, "electron_masses_by_direction_mₑ": {"in the ab plane": 0.68, "along c": 0.4}, "electron_density_of_states_mass_mₑ": 0.57, "effective_density_of_conduction_states_at_300_K_per_cm3": 1.1e+19, "conduction_bottom_at": "Γ", "distance_to_the_next_conduction_band_eV": 0.48, "hole_mass_mₑ": 6.2, "hole_masses_by_direction_mₑ": {"in the ab plane": 4.2, "along c": "over 50"}, "hole_density_of_states_mass_mₑ": 11, "effective_density_of_valence_states_at_300_K_per_cm3": 8.9e+20, "valence_top_at": "H", "distance_to_the_next_valence_band_eV": 0.0}, "structure": {"cell": {"a": 7.215, "c": 16.859}, "sites": [["Ba", "2a", 0, 0, 0.25], ["Ba", "4f", "1/3", "2/3", 0.1303], ["Y", "2b", 0, 0, 0], ["B", "6h", 0.4951, 0.1165, 0.25], ["B", "12i", 0.1647, 0.4495, 0.5824], ["O", "6h", 0.0814, 0.4143, 0.25], ["O", "6h", 0.458, 0.2905, 0.25], ["O", "12i", 0.0042, 0.2495, 0.5828], ["O", "12i", 0.1234, 0.62, 0.5816]], "relaxed_in": "r²SCAN", "starting_structure": "a measured one from the Crystallography Open Database"}, "ground_state": {"method": "r²SCAN", "program": "dft", "energy_above_hull_meV_per_atom": 8, "magnetic_order": "none"}, "notes_on_the_results": {"notes": ["Holes, whose edge lies at H: 4.19 mₑ in the ab plane and 160 along c, with a harmonic mean of 6.21. Their density-of-states mass, with all bands and valleys, is 10.8 mₑ. Two bands meet at the edge."]}, "run_times": {"this_property": ["r²SCAN single point with band energies, 7 runs (62 atoms, 32 k-points): from 11 s (bands at 1 k-point) to 3.6 min (bands at 320 k-points) on 16 vCPUs (AMD EPYC), summing to 9.4 min.", "BoltzTraP2, band interpolation and Boltzmann transport (62 atoms, 10 bands, 197 irreducible k-points): 14 s on 4 vCPUs (AMD EPYC).", "Together these used 2.5 vCPU-hours."]}}